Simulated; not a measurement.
{"formula": "Sc3Pd2Au3", "space_group": "P-62m", "property": "plasma frequency and Fermi velocity", "method": {"name": "r²SCAN", "program": "The DFT code and BoltzTraP2 26.3.1", "known_error": "In our tests on 28 metals, its plasma frequencies missed the measured ones by 13% in the median and were mostly too high, most of all in the magnets Fe and FeSn, at 1.7 and 2.6 times the measured."}, "notes": ["BoltzTraP2 interpolated the bands from 315 irreducible k-points. The sums over the Fermi surface are at 300 K, without spin–orbit coupling. The plasma frequency is Drude's, unscreened. All electrons are taken to have one mean free path λ, which isn't calculated. Correlations that make electrons heavier are left out."], "structure": {"cell": {"a": 7.169, "c": 3.297}, "sites": [["Sc", "3f", 0.4012, 0, 0], ["Pd", "2d", "1/3", "2/3", 0.5], ["Au", "3g", 0.7676, 0, 0.5]], "relaxed_in": "r²SCAN", "starting_structure": "a calculated one from the Alexandria database"}, "values": {"plasma_frequency_eV": 3.45, "rms_fermi_velocity_1e5_m_per_s": 3.33, "resistivity_times_mean_free_path_1e-16_ohm_m2": 17.0, "lowest_plasma_frequency_eV": 3.01, "highest_plasma_frequency_eV": 4.19, "resistivity_times_mean_free_path_along_best_axis_1e-16_ohm_m2": 13.9, "resistivity_times_mean_free_path_along_worst_axis_1e-16_ohm_m2": 19.1}, "ground_state": {"method": "r²SCAN", "program": "dft", "energy_above_hull_meV_per_atom": 39, "magnetic_order": "none"}, "notes_on_the_results": {"notes": ["The plasma frequency is 3.01 eV in the ab plane and 4.19 along c, with a root mean square of 3.45. On their own k-mesh, these sums have 0.75 states per eV and atom at the Fermi level.", "The resistivity times λ is 19.1 × 10⁻¹⁶ Ω m² in the ab plane and 13.9 along c, with a harmonic mean of 17.0."]}, "run_times": {"this_property": ["r²SCAN single point with band energies, 2 runs (8 atoms, 432 k-points): 23 s (bands at 64 k-points) and 30 s (bands at 132 k-points) on 4 vCPUs (AMD EPYC).", "r²SCAN single point with band energies, 3 runs (8 atoms, 432 k-points): from 14 s (bands at 315 k-points) to 19 s (bands at 320 k-points) on 16 vCPUs (AMD EPYC), summing to 52 s.", "BoltzTraP2, band interpolation and Boltzmann transport, 3 runs (8 atoms): from 13 s (6 bands, 64 irreducible k-points) to 15 s (7 bands, 315 irreducible k-points) on 4 vCPUs (AMD EPYC), summing to 43 s.", "Together these used 20 vCPU-minutes."]}}